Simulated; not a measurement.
{"formula": "BaNi5P3", "space_group": "Cmcm", "property": "relaxed structure and formation energy", "method": {"name": "r²SCAN", "program": "dft", "known_error": "On compounds other than oxides and halides in our tests, it missed measured formation enthalpies by 0.06 eV per atom and volumes by 1.6% on average. Its competing phases and elements may have used any of our builds. Put on one zero, their energies agreed within 0.13 meV per atom in nine of ten, but about one magnetic run in fifty ended in another state."}, "notes": ["A learned potential took the relaxation's first steps, and DFT finished it. No distortion of lower symmetry was looked for, except any that an order of spins or orbitals brings, so the crystal may be unstable against one.", "The hull is built from a list of measured and predicted phases of these elements, in the same method. Most of those were relaxed by a learned potential and then loosely by DFT, which in a few left the potential's cell as it was.", "In our tests the cohesive energies of 22 transition metals missed by 0.4 eV per atom on average, and a compound carries its elements' errors in proportion.", "The states at the Fermi level are averaged over about 0.1 eV.", "A label such as Ni1 counts that element's sites, in the structure's order.", "The formation energy is relative to bcc Ba, ferromagnetic fcc Ni and black P (measured enthalpies usually start from red P or else from white P, which lies higher).", "Our list of phases has no other structure of this formula, so none was compared."], "structure": {"cell": {"a": 3.618, "b": 11.86, "c": 11.726}, "sites": [["Ba", "4c", 0, 0.1645, 0.25], ["Ni", "4a", 0, 0, 0], ["Ni", "8f", 0, 0.1962, 0.5631], ["Ni", "8f", 0, 0.4489, 0.145], ["P", "4c", 0, 0.8884, 0.25], ["P", "8f", 0, 0.3808, 0.5317]], "relaxed_in": "r²SCAN", "before_relaxation": {"source": "a calculated one from the Alexandria database", "space_group": "Cmcm", "cell": {"a": 3.656, "b": 11.943, "c": 11.815}, "sites": [["Ba", "4c", 0, 0.1643, 0.25], ["Ni", "4a", 0, 0, 0], ["Ni", "8f", 0, 0.1964, 0.5639], ["Ni", "8f", 0, 0.4486, 0.1453], ["P", "4c", 0, 0.8884, 0.25], ["P", "8f", 0, 0.3812, 0.5319]]}}, "values": {"formation_energy_eV_per_atom": -0.722, "energy_above_hull_meV_per_atom": 43, "cohesive_energy_eV_per_atom": 4.66, "band_gap_eV": 0.0, "states_at_fermi_level_per_eV_per_atom": 0.55, "unenhanced_sommerfeld_coefficient_mJ_per_K2_per_mol_of_atoms": 1.29, "density_g_per_cm3": 6.91, "volume_Å3_per_atom": 13.98, "magnetic_order": "none", "dimensions_of_bonding": 3, "is_polar": false, "nearest_neighbours_Å": {"Ni–P": 2.22, "Ba–P": 3.18}, "neighbours": {"Ba": "7 P (4 at 3.18, 2 at 3.21 and 1 at 3.27 Å) and 8 Ni (4 at 3.29 and 4 at 3.37 Å)", "Ni1": "4 P at 2.33 Å and 6 Ni (2 at 2.44 and 4 at 2.56 Å)", "Ni2": "4 P (1 at 2.22, 2 at 2.31 and 1 at 2.41 Å) and 5 Ni (1 at 2.44, 2 at 2.66 and 2 at 2.68 Å) [NiP₄ tetrahedron, angles 103 to 124°]", "Ni3": "4 P (1 at 2.22, 2 at 2.30 and 1 at 2.42 Å) and 5 Ni (1 at 2.46, 2 at 2.56 and 2 at 2.68 Å)", "P1": "6 Ni (4 at 2.30 and 2 at 2.41 Å) and 3 Ba (2 at 3.21 and 1 at 3.27 Å)", "P2": "7 Ni at 2.22 to 2.42 Å and 2 Ba at 3.18 Å"}, "shortest_distances_of_other_pairs_Å": {"Ba–Ba": 3.62}, "lowest_mixture_of_other_formulas": [{"formula": "BaNi9P5", "space_group": "P6_3/mmc", "share_of_atoms": 0.833, "formation_energy_eV_per_atom": -0.716, "structure_is_from": "the Materials Project"}, {"formula": "BaNiP", "space_group": "Cmce", "share_of_atoms": 0.167, "formation_energy_eV_per_atom": -1.016, "structure_is_by_analogy": true}], "energy_above_that_mixture_meV_per_atom": 43}, "notes_on_the_results": {"notes": ["Through its 7 P, Ba shares faces with 2 Ba, edges with 14 Ni, and corners with 4 Ba and 18 Ni. Through its 4 P, Ni1 shares edges with 2 Ba and 8 Ni, and corners with 4 Ba and 8 Ni (Ni–P–Ni 129 to 141°). Through its 4 P, Ni2 shares edges with 3 Ba and 5 Ni, and corners with 3 Ba and 13 Ni (Ni–P–Ni 103 to 141°). Through its 4 P, Ni3 shares edges with 3 Ba and 6 Ni, and corners with 4 Ba and 10 Ni (Ni–P–Ni 104 to 144°).", "The relaxed crystal is itself among the listed phases, one built by analogy with a form of SrNi₅P₃.", "No lower state came from starting with parallel or opposed spins."]}, "run_times": {"relaxation_and_ground_state": ["The learned potential PET-OMat, first guess at the structure, which DFT may not use (18 atoms): 9 s on 4 vCPUs (AMD EPYC).", "r²SCAN single point, 2 runs (18 atoms): 18 s (48 k-points, spin-polarised) and 39 s (180 k-points, light settings) on 4 vCPUs.", "r²SCAN single point, 10 runs: from 10 s (18 atoms, 180 k-points, spin-polarised, light settings) to 64 s (36 atoms, 90 k-points, spin-polarised, light settings) on 16 vCPUs, summing to 6.1 min.", "r²SCAN relaxation (18 atoms, 180 k-points, 5 steps): 23 s on 16 vCPUs (Intel Xeon).", "r²SCAN single point with band energies (18 atoms, 192 k-points, bands at 181 k-points): 44 s on 16 vCPUs (Intel Xeon).", "Together these used 2.0 vCPU-hours."]}}